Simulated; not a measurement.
{"formula": "Ga2SbS4", "space_group": "P4/nnc", "property": "Seebeck coefficient against doping and temperature", "of": {"carriers": "holes"}, "method": {"name": "Boltzmann equation at a constant relaxation time, on HSE06's bands with spin–orbit coupling, as our own script fitted them to its levels and r²SCAN's", "program": "The DFT code and BoltzTraP2 26.3.1", "known_error": "In our only tests with gaps over 1 eV in r²SCAN, on three oxides and TiCoSb, whose gaps reach 2.2 eV, it fell short of all 14 measured coefficients, typically by a third. Our checks add no k-points between the lines that a note describes, so a value can occasionally be off by several times what they show, above all where many bands cross near an edge, as in a supercell."}, "notes": ["Each mass is that of one parabolic band with as many holes and the same conductivity or Seebeck coefficient.", "The values without an axis are for grains of all orientations side by side.", "While one sign of carrier conducts, the coefficient depends on how the relaxation time changes with energy, and not on its length. The second set of values has scattering in proportion to the density of states, which in doped crystals missed measurements by more, nearly always falling short, and sometimes had the wrong sign.", "The highest power factor is sought among the dopings of 10¹⁷ to 10²¹ per cm³ that give the coefficient the carriers' own sign, and leave the Fermi level within 0.5 eV of the gap.", "Doping only moves the Fermi level in the static crystal's bands, which is crude at 10²¹ per cm³. Phonon drag and polarons are left out, and whether the crystal can be so doped or so heated isn't calculated.", "The remaining notes are on the crystal's structure and ground state.", "The gap in r²SCAN is typically 20 to 30% too narrow, by our tests.", "With spin–orbit coupling a gap in r²SCAN is usually too narrow, so it needn't be nearer the real one than the gap without."], "structure": {"origin_choice": 2, "cell": {"a": 7.486, "c": 12.097}, "sites": [["Ga", "4c", 0.25, 0.75, 0.75], ["Ga", "4d", 0.25, 0.75, 0], ["Sb", "4e", 0.25, 0.25, 0.1241], ["S", "16k", 0.0847, 0.59, 0.6258]], "relaxed_in": "r²SCAN", "starting_structure": "a guess, made by putting other elements into another crystal's structure, and relaxing or resizing it with learned potentials"}, "values": {"net_doping_per_cm3": [1e+18, 1e+19, 1e+20, 1e+21], "seebeck_coefficient_microvolt_per_K": {"300 K": [641, 443, 250, 86], "600 K": [721, 523, 325, 136], "900 K": [761, 562, 364, 170]}, "seebeck_coefficient_with_scattering_by_density_of_states_microvolt_per_K": {"300 K": [584, 387, 196, 36], "600 K": [675, 477, 280, 101], "900 K": [739, 541, 344, 164]}, "seebeck_coefficient_by_axis_microvolt_per_K": {"a": {"300 K": [641, 443, 248, 72], "600 K": [710, 512, 314, 121], "900 K": [751, 553, 355, 161]}, "c": {"300 K": [643, 446, 260, 163], "600 K": [772, 574, 378, 188], "900 K": [796, 598, 400, 198]}}, "conductivity_over_relaxation_time_1e18_per_ohm_m_s": {"300 K": [0.012, 0.12, 1.2, 9.2], "600 K": [0.0086, 0.086, 0.84, 6.9], "900 K": [0.0065, 0.065, 0.64, 5.5]}, "conductivity_over_relaxation_time_by_axis_1e18_per_ohm_m_s": {"a": {"300 K": [0.016, 0.16, 1.6, 12], "600 K": [0.011, 0.11, 1.0, 8.1], "900 K": [0.0077, 0.077, 0.75, 6.3]}, "c": {"300 K": [0.0049, 0.048, 0.45, 4.2], "600 K": [0.0045, 0.045, 0.44, 4.5], "900 K": [0.0042, 0.042, 0.41, 4.1]}}, "fermi_level_below_the_valence_band_top_eV": {"300 K": [-0.13, -0.07, -0.01, 0.09], "600 K": [-0.33, -0.21, -0.09, 0.06], "900 K": [-0.54, -0.36, -0.18, 0.02]}, "conductivity_mass_in_electron_masses": {"300 K": [2.3, 2.3, 2.4, 3.1], "600 K": [3.3, 3.3, 3.3, 4.1], "900 K": [4.3, 4.3, 4.4, 5.1]}, "seebeck_mass_in_electron_masses": {"300 K": [3.1, 3.1, 3.2, 3.0], "600 K": [2.9, 2.9, 2.9, 2.7], "900 K": [2.6, 2.6, 2.6, 2.4]}, "highest_power_factor_over_relaxation_time_1e10_W_per_m_K2_s": {"300 K": 9.1, "600 K": 14, "900 K": 16}, "doping_at_that_power_factor_per_cm3": {"300 K": 3e+20, "600 K": 5e+20, "900 K": 8e+20}, "seebeck_coefficient_at_that_power_factor_microvolt_per_K": {"300 K": 161, "600 K": 185, "900 K": 189}, "gap_of_these_bands_eV": 2.8}, "ground_state": {"method": "r²SCAN", "program": "dft", "energy_above_hull_meV_per_atom": 0, "magnetic_order": "none"}, "notes_on_the_results": {"notes": ["The bands are r²SCAN's, corrected by a fit to HSE06's own levels at 34 k-points. Near the edges the fit misses a point that is left out of it by about 3 meV, on average.", "The bands have a gap of 2.80 eV, against a gap of 2.38 eV in r²SCAN with spin–orbit coupling.", "The sums count the calculated bands' states within 1.2 eV of the band edges, with BoltzTraP2's limit on the Fermi function's argument (fd._FD_XMAX) set to 60. For the second set, our script finds the mean squared velocity at each energy in bins of 0.005 meV, on up to eight randomly shifted k-meshes.", "BoltzTraP2 interpolated the bands from 161 k-points that symmetry leaves distinct, and misses further points near the edges by about 1 meV. The crystal's lattice planes lie up to 12.1 Å apart, so each k-point near a band edge was put on a line of 12 across the zone, at right angles to those planes. As a check, the sums were repeated with lines of half as many, and with a Fourier series that is smoother from one line to the next, each time with other random shifts. That changes the given tables of Seebeck coefficients and conductivities by 2% or less, with a coefficient's size taken as at least 86 μV/K and at most 500."]}, "run_times": {"this_property": ["r²SCAN+SOC single point with band energies, 6 runs (28 atoms, 18 k-points): from 13 s (bands at 12 k-points) to 1.9 min (bands at 47 k-points) on 16 vCPUs, summing to 5.0 min.", "Gaussian-process model of a hybrid's correction to the bands, 3 runs: 1 to 2 s each on 4 vCPUs (AMD EPYC), summing to 4 s.", "HSE06+SOC single point with band energies, 5 runs (28 atoms, 8 k-points, bands at 6 k-points, light settings): 2.5 to 3.6 min each on 32 vCPUs (Intel Xeon), summing to 16 min.", "r²SCAN+SOC single point with band energies, 2 runs (28 atoms, 18 k-points): 1.8 min (bands at 44 k-points) and 2.5 min (bands at 43 k-points) on 16 vCPUs (Intel Xeon).", "BoltzTraP2, band interpolation and Boltzmann transport, 3 runs (28 atoms, 21 bands): from 11 s (161 irreducible k-points) to 12 s (101 irreducible k-points) on 4 vCPUs (Intel Xeon), summing to 35 s.", "Together these used 11 vCPU-hours."]}}